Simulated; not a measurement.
{"formula": "Pb3CrO6", "space_group": "Cmc2_1", "property": "Bader charges", "method": {"name": "r²SCAN+rVV10, with Bader's analysis of the density", "program": "our DFT code", "known_error": "In our tests on over 100 crystals, our DFT code's and VASP's mean charges of an element differed by 0.01 e in the median, and by about 0.3 e at most, in perchlorates, where our DFT code's match a calculation with all the electrons."}, "notes": ["Sites are numbered by element in the order of the structure's list, and are given only where an element's atoms differ by 0.05 e or more.", "A Bader charge is not an oxidation state: in a salt it's usually smaller, and in an alloy it also counts how the atoms share the space.", "Our own script averages the atoms' charges, and gives any maximum of the density on a bond between two like atoms of a non-metal or metalloid to those atoms.", "The values leave out spin–orbit coupling.", "The remaining notes are on the crystal's structure and ground state.", "The gap in r²SCAN+rVV10 is typically 20 to 30% too narrow, by our tests."], "values": {"mean_charges_e": {"Pb": 1.41, "Cr": 2.15, "O": -1.06}, "charges_of_unlike_sites_e": {"O1": -0.93, "O2": -1.0, "O3": -0.98, "O4": -1.24}, "mean_basin_volumes_Å3": {"Pb": 22.6, "Cr": 7.3, "O": 15.6}}, "structure": {"cell": {"a": 9.213, "b": 12.202, "c": 6.003}, "sites": [["Pb", "4a", 0, 0.1005, 0], ["Pb", "8b", 0.2045, 0.4067, 0.0163], ["Cr", "4a", 0, 0.304, 0.5549], ["O", "4a", 0, 0.2845, 0.2879], ["O", "4a", 0, 0.4366, 0.6155], ["O", "8b", 0.1452, 0.2465, 0.6673], ["O", "8b", 0.1578, 0.0058, 0.2589]], "relaxed_in": "r²SCAN+rVV10", "starting_structure": "a calculated one from the Alexandria database"}, "ground_state": {"method": "r²SCAN+rVV10", "program": "our DFT code", "energy_above_hull_meV_per_atom": 23, "magnetic_order": "none"}, "run_times": {"this_property": ["Our DFT code, r²SCAN+rVV10 single point with Bader charges (20 atoms, 120 k-points): 20 s on 16 vCPUs (Intel Xeon)."]}}